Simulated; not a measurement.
{"material": "ZrO2 with La on 6.25% of the cation sites and compensating vacancies on 1.56% of the O sites, stress-free", "wanted": "its permittivity, stiffness and piezoelectric constants", "series": ["Fluorite oxides with 2 La on cation sites and 1 anion vacancy, in a cell of 32 formula units, stress-free: the host changes", "ZrO2 with 2 X on cation sites and 1 anion vacancy, in a cell of 32 formula units, stress-free: the element X changes", "ZrO2 with 2n La on cation sites and n anion vacancies, in a cell of 32 formula units, stress-free: the number n changes", "ZrO2 with 2 La on cation sites and 1 anion vacancy, in a cell of 32 formula units, stress-free: the dopants' arrangement changes"], "method": "Plane-wave PAW DFT in our DFT code, at 0 K, in a neutral periodic cell of 32 formula units, Zr30La2O63, with a smooth cutoff centred at 570 eV (510 in HSE06). Structures were searched with the learned potential PET-MAD, and relaxed on the forces of r²SCAN+rVV10. The cations are in one fixed quasi-random arrangement. Vacancies and guest anions are on the lowest sites that a search of each stress-free phase found. The search for the tetragonal phase leans against forms in which Hf and Zr lose their eighth bond, so such a form can lie lower. The cell's edges are relaxed and its angles held, but for the monoclinic one. Values in r²SCAN, PBEsol, LDA and HSE06 are each relaxed again in that functional, on its own lattice. Gaps are between the last filled and the first empty level on four k-points that include Γ, after a search for lower electronic states. Optical permittivities and Born charges are by perturbation theory, on k-points that our DFT code refines. The ions' harmonic response, the stiffness and the Berry phases are by finite differences on the k-point (¼, ¼, ¼), and in HSE06 on those four points.", "definitions": "Permittivities are relative and at fixed strain, stiffnesses are at fixed field, and piezoelectric constants are the proper ones. All are those of one domain, with no part from moving walls, hopping defects or a change of phase. Axes 1, 2 and 3 are x, y and z, which lie along or near each cell's a, b and c. In the polar phase a is the long axis, and c points along the polarisation as counted from the fluorite structure. The tetragonal phase has a cell like the fluorite's, and its fourfold axis is that of its largest shift, which is usually a. d33f is along c, with the plane across it clamped. A mean is a third of the trace. The effective polar frequency is that at which one vibration with all the Born charges' strength would give the ions' part of the permittivity. The shifts are means along axis 3, for a field or a strain along it, and linearity is tested only there. Coordinations are Hoppe's effective ones.", "known_errors": ["Mean errors of r²SCAN+rVV10 against measurements at room temperature, with marks that were set beforehand: monoclinic and polar fluorites' static permittivity, 17% on 4 values (mark 25%); bulk yttria-stabilised zirconia's static permittivity, 21% on 4 values (mark 20%) and 44% on 1 change with doping, which misses; doped tetragonal and cubic films' static permittivity, 41% on 6 values (mark 25%), which misses; yttria-stabilised zirconia's optical permittivity, 9% on 1 value (mark 10%).", "For HfO2 and its alloys alone, the sizes were off by these amounts: static permittivity −31 to +145% (8 values).", "For ZrO2 and its alloys alone, the sizes were off by these amounts: static permittivity −11 to +27% (6 values); optical permittivity +9% (1 value).", "Laboratories differ by up to about half on these permittivities. Stiffnesses, piezoelectric constants, strained films and uncompensated vacancies weren't checked against measurements.", "Against denser k-meshes, in one or two doped cells, the semilocal permittivities, stiffnesses and e33 moved by 0.2% at most, and the shears' e by under 2%, but the one k-point splits tetragonal HfO2's two equal principal values by up to 6%.", "In 16 polar cells VASP, along our DFT code's patterns of shifts, differed on average by 2.9% in the ions' part of ε33, 3.7% in e33 and 0.6% in C33.", "In 3 doped hafnias, the standard deviation between two or three quasi-random arrangements was 0 to 2% in the monoclinic phase's mean static permittivity, 1 to 5% in the polar one's, 18 to 39% in the tetragonal one's and 7 to 43% in e33.", "In 5 doped zirconias, the standard deviation between two or three quasi-random arrangements was 0 to 1% in the monoclinic phase's mean static permittivity, 1 to 10% in the polar one's, 2 to 7% in the tetragonal one's and 3 to 32% in e33."], "doubts": ["Some of these results are doubtful; see the notes after them."], "phases": {"polar orthorhombic (Pca2₁)": {"mean_static_permittivity": {"r²SCAN+rVV10": 26.2, "r²SCAN": 27.1, "PBEsol": 27.5, "LDA": 25.8, "HSE06": 26.2}, "static_permittivity_11_22_33": {"r²SCAN+rVV10": [22.4, 27.2, 29.0], "r²SCAN": [23.0, 28.4, 29.9], "PBEsol": [23.5, 29.2, 29.9], "LDA": [22.0, 27.1, 28.2], "HSE06": [22.2, 27.4, 28.9]}, "mean_optical_permittivity": {"r²SCAN+rVV10": 5.01, "r²SCAN": 4.98, "PBEsol": 5.46, "LDA": 5.45, "HSE06": 4.64}, "e33_C_per_m2": {"r²SCAN+rVV10": -1.68, "r²SCAN": -1.49, "PBEsol": -1.58, "LDA": -1.83, "HSE06": -1.41}, "e31_C_per_m2": {"r²SCAN+rVV10": -1.65, "r²SCAN": -1.92, "PBEsol": -1.49, "LDA": -1.1, "HSE06": -2.01}, "e32_C_per_m2": {"r²SCAN+rVV10": -1.93, "r²SCAN": -1.91, "PBEsol": -1.79, "LDA": -1.72, "HSE06": -1.82}, "e15_C_per_m2": {"r²SCAN+rVV10": -0.29, "r²SCAN": -0.37, "PBEsol": -0.28, "LDA": -0.17, "HSE06": -0.42}, "e24_C_per_m2": {"r²SCAN+rVV10": 0.68, "r²SCAN": 0.67, "PBEsol": 0.72, "LDA": 0.74, "HSE06": 0.58}, "d33_pm_per_V": {"r²SCAN+rVV10": -2.9, "r²SCAN": -2.0, "PBEsol": -2.8, "LDA": -4.0, "HSE06": -1.7}, "d31_pm_per_V": {"r²SCAN+rVV10": -2.5, "r²SCAN": -4.1, "PBEsol": -2.2, "LDA": -0.3, "HSE06": -4.8}, "d32_pm_per_V": {"r²SCAN+rVV10": -3.6, "r²SCAN": -3.3, "PBEsol": -3.4, "LDA": -3.2, "HSE06": -2.8}, "d15_pm_per_V": {"r²SCAN+rVV10": -3.8, "r²SCAN": -5.3, "PBEsol": -3.9, "LDA": -2.2, "HSE06": -6.3}, "d24_pm_per_V": {"r²SCAN+rVV10": 8.3, "r²SCAN": 8.4, "PBEsol": 9.5, "LDA": 9.2, "HSE06": 7.0}, "d33f_pm_per_V": {"r²SCAN+rVV10": -4.89, "r²SCAN": -4.28, "PBEsol": -4.71, "LDA": -5.29, "HSE06": -3.89}, "C11_C22_C33_GPa": {"r²SCAN+rVV10": [340, 351, 351], "r²SCAN": [318, 351, 355], "PBEsol": [331, 344, 342], "LDA": [366, 361, 353], "HSE06": [312, 366, 370]}, "C23_C13_C12_GPa": {"r²SCAN+rVV10": [120, 106, 133], "r²SCAN": [120, 98, 123], "PBEsol": [120, 108, 133], "LDA": [128, 124, 152], "HSE06": [123, 94, 121]}, "C44_C55_C66_GPa": {"r²SCAN+rVV10": [82, 77, 107], "r²SCAN": [80, 70, 102], "PBEsol": [77, 72, 102], "LDA": [81, 80, 110], "HSE06": [83, 68, 102]}, "Hill_bulk_and_shear_moduli_GPa": {"r²SCAN+rVV10": [196, 97], "r²SCAN": [189, 94], "PBEsol": [193, 92], "LDA": [209, 98], "HSE06": [191, 95]}, "gap_eV": {"r²SCAN+rVV10": 3.84, "r²SCAN": 3.88, "PBEsol": 3.4, "LDA": 3.37, "HSE06": 4.98}, "lattice_constants_A": {"r²SCAN+rVV10": [5.3, 5.087, 5.129], "r²SCAN": [5.317, 5.099, 5.143], "PBEsol": [5.284, 5.076, 5.116], "LDA": [5.239, 5.041, 5.076], "HSE06": [5.301, 5.085, 5.129]}, "what_explains_them_in_r²SCAN+rVV10": {"volume_per_cation_site_A3": 34.57, "density_g_per_cm3": 6.039, "by_element": {"La": {"coordination": 6.6, "bond_A": 2.396, "bader_charge_e": 2.14, "mean_born_charge_e": 4.31, "shift_against_O_pm_per_MV_per_cm": 1.16, "shift_against_O_pm_per_percent_of_strain": -2.14}, "Zr": {"coordination": 6.6, "bond_A": 2.144, "bader_charge_e": 2.68, "mean_born_charge_e": 5.35, "shift_against_O_pm_per_MV_per_cm": 1.02, "shift_against_O_pm_per_percent_of_strain": -1.19}, "O": {"coordination": 3.3, "bond_A": 2.149, "bader_charge_e": -1.35, "mean_born_charge_e": -2.68}}, "largest_shear_stress_that_the_held_shape_leaves_GPa": 0.4, "anions'_mean_polar_shift_A": 0.276, "vacancies'_and_guest_anions'_sites": [{"what": "anion vacancy", "bonded_sites": ["La", "Zr", "Zr"], "nearest_dopant_A": 2.0}], "effective_polar_frequency_per_cm": 292, "ions'_part_of_the_permittivity_33": {"linear": 24.1, "between fields of ±1 MV/cm": 24.1}, "with_the_ions_clamped": {"e33_C_per_m2": 0.61, "C33_GPa": 408}, "ions'_part_of_e33_C_per_m2": {"linear": -2.29, "between strains of ±0.5%": -2.29}}}, "tetragonal (P4₂/nmc)": {"mean_static_permittivity": {"r²SCAN+rVV10": 57.6, "r²SCAN": 64.6, "PBEsol": 53.4, "LDA": 40.9, "HSE06": 64.2}, "static_permittivity's_principal_values": {"r²SCAN+rVV10": [21.0, 60.0, 91.6], "r²SCAN": [20.9, 77.5, 95.4], "PBEsol": [22.6, 65.2, 72.5], "LDA": [23.0, 45.9, 53.8], "HSE06": [21.0, 60.0, 111.7]}, "mean_optical_permittivity": {"r²SCAN+rVV10": 5.05, "r²SCAN": 5.01, "PBEsol": 5.52, "LDA": 5.53, "HSE06": 4.67}, "Hill_bulk_and_shear_moduli_GPa": {"r²SCAN+rVV10": [180, 61]}, "gap_eV": {"r²SCAN+rVV10": 4.37, "r²SCAN": 4.42, "PBEsol": 3.89, "LDA": 3.86, "HSE06": 5.61}, "lattice_constants_A": {"r²SCAN+rVV10": [5.221, 5.12, 5.122], "r²SCAN": [5.249, 5.132, 5.132], "PBEsol": [5.198, 5.107, 5.109], "LDA": [5.132, 5.067, 5.071], "HSE06": [5.231, 5.119, 5.115]}, "share_of_Hf_and_Zr_with_eight_bonds_of_those_that_vacancies_allow": {"r²SCAN+rVV10": 0.95, "r²SCAN": 0.88, "PBEsol": 0.91, "LDA": 0.95, "HSE06": 0.72}, "what_explains_them_in_r²SCAN+rVV10": {"volume_per_cation_site_A3": 34.23, "density_g_per_cm3": 6.098, "by_element": {"La": {"coordination": 7.2, "bond_A": 2.415, "bader_charge_e": 2.15, "mean_born_charge_e": 4.28, "shift_against_O_pm_per_MV_per_cm": 1.92}, "Zr": {"coordination": 6.6, "bond_A": 2.152, "bader_charge_e": 2.69, "mean_born_charge_e": 5.42, "shift_against_O_pm_per_MV_per_cm": 2.75}, "O": {"coordination": 3.3, "bond_A": 2.16, "bader_charge_e": -1.35, "mean_born_charge_e": -2.72}}, "largest_shear_stress_that_the_held_shape_leaves_GPa": 0.9, "anions'_mean_tetragonal_shift_along_a_b_c_A": [0.25, 0.02, 0.04], "vacancies'_and_guest_anions'_sites": [{"what": "anion vacancy", "bonded_sites": ["La", "Zr", "Zr", "Zr"], "nearest_dopant_A": 2.1}], "effective_polar_frequency_per_cm": 187, "ions'_part_of_the_permittivity_33": {"linear": 78.3, "between fields of ±1 MV/cm": 64.9}}}, "monoclinic (P2₁/c)": {"mean_static_permittivity": {"r²SCAN+rVV10": 20.6, "r²SCAN": 21.1, "PBEsol": 21.5, "LDA": 20.2, "HSE06": 20.3}, "static_permittivity's_principal_values": {"r²SCAN+rVV10": [17.1, 21.8, 23.0], "r²SCAN": [17.6, 22.2, 23.5], "PBEsol": [17.8, 22.6, 24.1], "LDA": [16.7, 21.1, 22.7], "HSE06": [17.3, 21.1, 22.6]}, "mean_optical_permittivity": {"r²SCAN+rVV10": 4.87, "r²SCAN": 4.82, "PBEsol": 5.27, "LDA": 5.28, "HSE06": 4.48}, "Hill_bulk_and_shear_moduli_GPa": {"r²SCAN+rVV10": [150, 87]}, "gap_eV": {"r²SCAN+rVV10": 3.96, "r²SCAN": 3.97, "PBEsol": 3.47, "LDA": 3.46, "HSE06": 5.05}, "lattice_constants_A": {"r²SCAN+rVV10": [5.297, 5.148, 5.271], "r²SCAN": [5.343, 5.176, 5.267], "PBEsol": [5.308, 5.151, 5.25], "LDA": [5.246, 5.106, 5.22], "HSE06": [5.347, 5.177, 5.237]}, "what_explains_them_in_r²SCAN+rVV10": {"angles_deg": [90.0, 90.0, 98.5], "volume_per_cation_site_A3": 35.53, "density_g_per_cm3": 5.874, "by_element": {"La": {"coordination": 6.2, "bond_A": 2.365, "bader_charge_e": 2.14, "mean_born_charge_e": 4.34, "shift_against_O_pm_per_MV_per_cm": 0.69}, "Zr": {"coordination": 6.6, "bond_A": 2.143, "bader_charge_e": 2.68, "mean_born_charge_e": 5.28, "shift_against_O_pm_per_MV_per_cm": 0.61}, "O": {"coordination": 3.4, "bond_A": 2.149, "bader_charge_e": -1.34, "mean_born_charge_e": -2.65}}, "largest_shear_stress_that_the_held_shape_leaves_GPa": 0.2, "vacancies'_and_guest_anions'_sites": [{"what": "anion vacancy", "bonded_sites": ["La", "Zr", "Zr"], "nearest_dopant_A": 2.1}], "effective_polar_frequency_per_cm": 333, "ions'_part_of_the_permittivity_33": {"linear": 16.7, "between fields of ±1 MV/cm": 16.8}}}}, "changes": {"from": "ZrO2, stress-free", "the polar phase's mean static permittivity": {"r²SCAN+rVV10": 1.2, "r²SCAN": 1.3, "PBEsol": 1.1, "LDA": 1.3, "HSE06": 1.4, "methods_agree_on_the_sign": "yes"}, "the polar phase's e33, in C/m²": {"r²SCAN+rVV10": -0.02, "r²SCAN": -0.01, "PBEsol": -0.02, "LDA": -0.05, "HSE06": 0.0, "methods_agree_on_the_sign": "too close to tell"}, "the polar phase's d33 with its plane clamped, in pm/V": {"r²SCAN+rVV10": -0.46, "r²SCAN": -0.38, "PBEsol": -0.42, "LDA": -0.53, "HSE06": -0.33, "methods_agree_on_the_sign": "yes"}, "the tetragonal phase's mean static permittivity": {"r²SCAN+rVV10": 8.9, "r²SCAN": 7.8, "PBEsol": 1.9, "LDA": 0.7, "HSE06": 11.9, "methods_agree_on_the_sign": "yes"}, "the monoclinic phase's mean static permittivity": {"r²SCAN+rVV10": 0.8, "r²SCAN": 1.0, "PBEsol": 0.9, "LDA": 0.7, "HSE06": 1.1, "methods_agree_on_the_sign": "yes"}}, "r²SCAN+rVV10_structure_of_the_polar_phase": {"cell_A": [[10.6, 0.0, 0.0], [0.0, 10.173, 0.0], [0.0, 0.0, 10.257]], "fractional_positions": {"La": "0.9929 0.0001 0.9934; 0.7535 0.5065 0.7510", "Zr": "0.9849 0.9909 0.5012; 0.0203 0.7523 0.7451; 0.0191 0.7566 0.2483; 0.9880 0.4889 0.0003; 0.9847 0.4898 0.4976; 0.0126 0.2601 0.7482; 0.0169 0.2624 0.2547; 0.7627 0.9843 0.7433; 0.7666 0.9952 0.2555; 0.7393 0.7673 0.0182; 0.7365 0.7611 0.4931; 0.7664 0.4905 0.2497; 0.7332 0.2571 0.0026; 0.7348 0.2554 0.4994; 0.4853 0.9917 0.9981; 0.4833 0.9938 0.4967; 0.4971 0.7629 0.7400; 0.5140 0.7579 0.2477; 0.4868 0.4886 0.0059; 0.4872 0.4874 0.5043; 0.5138 0.2515 0.7518; 0.5159 0.2580 0.2517; 0.2597 0.9916 0.7504; 0.2661 0.9923 0.2488; 0.2386 0.7534 0.9993; 0.2341 0.7576 0.4965; 0.2673 0.4854 0.7495; 0.2686 0.4913 0.2541; 0.2350 0.2627 0.0056; 0.2348 0.2559 0.5004", "O": "0.8533 0.8376 0.8659; 0.8849 0.8497 0.6219; 0.8683 0.8575 0.3756; 0.8763 0.8476 0.1338; 0.9492 0.5865 0.8181; 0.8259 0.5954 0.5475; 0.9374 0.5864 0.3081; 0.8107 0.5848 0.0485; 0.8727 0.3396 0.8806; 0.8845 0.3542 0.6209; 0.8645 0.3570 0.3753; 0.8853 0.3612 0.1289; 0.9261 0.0850 0.7863; 0.8093 0.0805 0.5579; 0.9346 0.0925 0.3211; 0.8074 0.0974 0.0843; 0.6129 0.8587 0.8737; 0.6281 0.8876 0.6230; 0.6135 0.8912 0.3745; 0.6324 0.9008 0.1269; 0.5858 0.6446 0.5932; 0.6862 0.6627 0.3144; 0.5727 0.6565 0.0727; 0.6081 0.3777 0.8824; 0.6269 0.3786 0.6210; 0.6180 0.3959 0.3746; 0.6344 0.3923 0.1277; 0.6760 0.1406 0.8310; 0.5676 0.1506 0.5758; 0.6788 0.1592 0.3247; 0.5603 0.1591 0.0743; 0.3631 0.8566 0.8712; 0.3794 0.8590 0.6183; 0.3641 0.8564 0.3705; 0.3903 0.8565 0.1202; 0.4598 0.5891 0.8262; 0.3294 0.5973 0.5794; 0.4365 0.5935 0.3288; 0.3239 0.5917 0.0765; 0.3649 0.3574 0.8757; 0.3844 0.3540 0.6260; 0.3684 0.3574 0.3781; 0.3837 0.3553 0.1283; 0.4288 0.0863 0.8204; 0.3165 0.0921 0.5741; 0.4324 0.0921 0.3231; 0.3165 0.0880 0.0693; 0.1242 0.8767 0.8632; 0.1345 0.8928 0.6193; 0.1149 0.8928 0.3740; 0.1464 0.8815 0.1298; 0.1966 0.6508 0.8209; 0.0746 0.6543 0.5693; 0.1846 0.6566 0.3229; 0.0665 0.6607 0.0659; 0.1190 0.3897 0.8768; 0.1363 0.3920 0.6272; 0.1188 0.3939 0.3772; 0.1379 0.4061 0.1278; 0.1719 0.1486 0.8335; 0.0672 0.1603 0.5676; 0.1857 0.1585 0.3242; 0.0760 0.1790 0.0857"}}, "notes_on_the_results": {"doubts": ["In HSE06 the tetragonal cell has distorted with the cell's own period, and only 72% of the Hf and Zr that could have eight bonds keep them. That can halve its permittivity. The other methods are in a less distorted form."]}, "run_times": ["one phase's search with PET-MAD, and its r²SCAN+rVV10 relaxations in our DFT code, 6 runs (95 atoms): 707 to 3,604 s each on 4 vCPUs (AMD EPYC).", "r²SCAN+rVV10 relaxations and responses to fields and strains, for 3 phases, in our DFT code (95 atoms): 3,763 s on 8 vCPUs (AMD EPYC).", "the phases relaxed again in r²SCAN, in our DFT code, with steps from PET-MAD (95 atoms): 256 s on 4 vCPUs (AMD EPYC).", "r²SCAN relaxations and responses to fields and strains, for 3 phases, in our DFT code (95 atoms): 1,932 s on 8 vCPUs (AMD EPYC).", "the phases relaxed again in PBEsol, in our DFT code, with steps from PET-MAD (95 atoms): 198 s on 4 vCPUs (AMD EPYC).", "PBEsol relaxations and responses to fields and strains, for 3 phases, in our DFT code (95 atoms): 1,427 s on 8 vCPUs (AMD EPYC).", "the phases relaxed again in LDA, in our DFT code, with steps from PET-MAD (95 atoms): 183 s on 4 vCPUs (AMD EPYC).", "LDA relaxations and responses to fields and strains, for 3 phases, in our DFT code (95 atoms): 1,245 s on 8 vCPUs (AMD EPYC).", "HSE06 relaxations and responses to fields and strains, for 3 phases, in our DFT code (95 atoms): 391 s on one H200."]}